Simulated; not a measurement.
{"material": "amorphous As₁₇Sb₁₃Se₇₀", "nominal_atomic_percent": {"As": 17.0, "Sb": 13.0, "Se": 70.0}, "how_its_cells_were_made": "A learned potential (a NEP) cooled 6 melts of about 100 atoms (starting temperature 1200 K) at 0.7 K/ps, under 0.3 GPa, and another, PET-MAD, annealed them. VASP, in r²SCAN+rVV10 without spin, then relaxed each glass's atoms and volume at 0 K. The melts were cooled under a load, which was chosen to bring six trial glasses near their measured densities. So fast a quench leaves more disorder than a real glass has, and the composition may really crystallise or unmix.", "cell": "Number 2 of 6. One cell's values scatter about the glass's.", "atoms_in_the_cell": {"As": 17, "Sb": 13, "Se": 70}, "structure": {"method": "A learned potential's quench, last relaxed in r²SCAN+rVV10 by our DFT code.", "cubic_cell_side_angstrom": 14.405, "positions_angstrom": {"As": [[1.3, 12.28, 2.98], [0.9, 9.22, 5.13], [13.43, 13.93, 5.42], [6.52, 8.76, 4.06], [3.34, 12.06, 5.23], [4.35, 1.08, 6.13], [6.34, 13.69, 6.25], [13.93, 6.28, 3.88], [7.51, 11.84, 2.79], [2.09, 7.16, 9.04], [14.3, 3.48, 5.62], [12.72, 2.73, 11.21], [9.61, 8.05, 5.86], [8.63, 4.48, 6.95], [10.64, 8.71, 12.17], [6.57, 1.85, 13.19], [11.56, 8.18, 3.1]], "Sb": [[7.19, 1.69, 2.49], [4.09, 6.22, 4.25], [0.21, 3.99, 0.06], [9.97, 5.56, 11.0], [2.76, 1.28, 13.57], [7.4, 8.63, 14.02], [4.44, 6.35, 13.89], [12.73, 6.79, 8.39], [6.46, 2.47, 9.0], [10.91, 0.65, 2.71], [1.67, 11.65, 10.25], [9.55, 0.14, 8.13], [10.48, 0.96, 13.46]], "Se": [[8.19, 0.45, 12.01], [1.56, 0.59, 10.17], [0.58, 6.52, 13.89], [0.59, 5.57, 8.0], [9.56, 7.01, 3.62], [1.37, 12.68, 12.7], [10.11, 9.35, 8.67], [0.58, 3.16, 12.04], [10.21, 10.33, 5.08], [12.6, 6.36, 1.86], [10.66, 3.71, 8.13], [5.72, 10.66, 14.33], [8.73, 11.26, 8.96], [2.53, 6.72, 2.22], [7.73, 2.27, 6.62], [5.19, 0.47, 0.18], [8.87, 10.23, 12.64], [12.24, 9.06, 14.12], [5.25, 3.17, 11.86], [0.12, 10.19, 3.03], [3.07, 11.84, 1.38], [5.02, 11.85, 6.95], [12.39, 0.39, 11.82], [14.15, 13.46, 1.58], [6.02, 7.45, 12.15], [5.58, 3.58, 3.66], [12.89, 11.7, 13.34], [7.19, 5.02, 8.77], [2.32, 6.44, 12.31], [2.37, 14.2, 6.03], [12.73, 1.79, 4.96], [4.05, 2.77, 7.77], [3.88, 1.98, 3.97], [13.79, 9.19, 8.53], [6.37, 6.55, 3.07], [1.88, 10.8, 14.06], [8.84, 7.5, 9.43], [11.21, 13.34, 4.7], [7.88, 3.09, 0.35], [10.96, 12.61, 14.24], [10.68, 9.63, 1.33], [3.88, 5.67, 9.54], [1.56, 11.07, 6.52], [5.64, 13.09, 3.34], [2.75, 3.48, 0.55], [12.64, 10.94, 11.06], [4.26, 8.84, 4.84], [9.69, 2.24, 9.71], [10.04, 12.87, 10.18], [0.1, 1.25, 8.4], [12.48, 6.24, 10.93], [4.05, 7.13, 7.63], [5.69, 12.09, 12.44], [13.13, 9.34, 6.18], [7.04, 13.88, 8.64], [9.41, 2.61, 3.56], [11.33, 3.54, 12.99], [0.94, 4.36, 3.56], [12.41, 4.95, 5.29], [8.87, 13.7, 1.68], [14.37, 9.39, 11.46], [1.2, 0.94, 1.32], [9.81, 6.76, 13.34], [5.49, 10.79, 10.53], [3.37, 13.63, 9.61], [13.01, 13.91, 7.87], [3.72, 8.39, 0.99], [3.39, 9.77, 10.76], [7.3, 8.21, 6.29], [8.22, 11.55, 5.1]]}}, "density": {"method": "The volume that VASP's r²SCAN+rVV10 gave after the learned potential's quench.", "known_error": "It was about 4% under the measured density in 32 chalcogenide glasses and films.", "g_per_cm3": 4.66}, "thermal_conductivity": {"method": "Calculated by the harmonic theory of Allen and Feldman, in r²SCAN+rVV10 without spin, by our plane-wave PAW DFT code. That relaxed the cell's atoms again at its volume, to 0.003 eV/Å, and found its force constants by perturbation theory, at 300 eV and Γ. They were interpolated to 4×4×4 wavevectors, with the long-ranged forces of the Born charges. A mode's diffusivity sums its couplings to the others by the heat flux, and we gave that sum's delta function a Gaussian's standard deviation of 0.35 meV, which is four spacings of the lower half of the modes. The modes have Bose–Einstein statistics, and the structure is frozen at every temperature. Anharmonicity, the long free paths of sound waves, any electrons' heat and a film's interfaces are left out.", "known_error": "It usually reads low, and it failed its check on changes. For about 35 chalcogenide glasses and films at room temperature, it gave a median of about 0.75 of the measured value, and 0.6 to 1.15 for eight in ten. Most bulk selenides read about 0.7, as did Ge₂Sb₂Te₅, the best-measured film, while one laboratory's films and two Te-rich glasses mostly read high. It followed the changes among bulk Ge–Ga–Se glasses, but among like tellurides it did worse than assuming none. Other temperatures are unchecked, and many such glasses soften or crystallise below 600 K.", "at_300_k_w_per_m_k": 0.153, "along_x_y_and_z_at_300_k_w_per_m_k": [0.164, 0.155, 0.14], "by_temperature_w_per_m_k": {"100 K": 0.14, "150 K": 0.148, "200 K": 0.151, "250 K": 0.152, "300 K": 0.153, "400 K": 0.154, "500 K": 0.154, "600 K": 0.155}}, "run_times": ["r²SCAN+rVV10 relaxation, perturbation theory with a field and Allen–Feldman sums in our DFT code (100 atoms): 995 s on 16 vCPUs (AMD EPYC)."]}